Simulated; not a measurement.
{"material": "amorphous Zr₀.₆Zn₀.₄O₁.₆ on 4H-SiC", "family": "amorphous insulators on GaN and silicon carbide", "design": {"channel": "4H-SiC", "host": "Zr", "guest": "Zn", "share": 0.4, "nitrogen": 0}, "what": "one periodic stack of amorphous Zr₀.₆Zn₀.₄O₁.₆ and 4H-SiC(0001), with two interfaces", "formula": "Zn16Zr24C120H24O76Si120", "method": "Quenched from the melt with the learned potential PET-MAD, and partly relaxed in r²SCAN with the channel's inner planes held. The barriers use this stack's line-up, HSE06 edges for the channel, and dielectric-dependent PBE0 edges for the vibrating glass. The channel is two mirrored halves, whose backs are capped with hydrogen and face each other across a gap.", "check_against_measurements": {"summary": "Barriers for holes were compared with 18 photoemission values from three groups, mostly of simple oxides on GaN. A change of insulator within one group's values was 0.63 eV off, against 1.03 eV for predicting no change, but among the metal oxides alone it was hardly better than predicting no change. Barriers for electrons failed the same check (1.6 eV off, no better than no change), and oxynitrides, the interface's own dipole and the other properties are unchecked.", "properties": {"barrier for holes": {"bar": "missed, with an error in a change of 0.63 eV, where 0.5 was allowed and predicting no change gives 1.03", "least_change_taken_as_resolved": "0.65 eV"}}, "failed": {"barrier for electrons": "an error in a change of 1.63 eV, against a bar of 0.50 and 1.60 for predicting no change"}}, "known_limit": "Against 12 measured cases on GaN and SiC, ten of this method's conduction edges were within about 0.8 eV, as often high as low. MgO's was about 3 eV too low, and that of an oxide of Al and Ti 1.5 eV too high. So a change in the barrier for electrons between insulators was no better than predicting none.", "caveats": ["By our own rule, a cell is partly crystallised if its cations' strongest Bragg peak is over half a perfect crystal's. Glassy ones have 0.15 to 0.4 of it, and some lie between.", "The hybrid's gaps of these glasses can miss those of real films by about 2 eV either way. Silica's is 9.9 eV against a measured 8.9 (Afanas'ev and Stesmans, 2000), and MgO's barriers on GaN are 2.3 eV for holes and 0.1 for electrons, against a measured 1.2 and 2.8 (Supardan and colleagues, 2019)."], "quench_ps": 13.8, "partly_crystallised": false, "strongest_bragg_peak_of_the_cations": 0.253, "barriers_ev": {"electrons": 0.346, "holes": 1.803}, "r2scan_gap_at_one_k_point_ev": 2.695, "largest_force_left_ev_angstrom": 0.283, "structure_from_learned_potential": {"lattice_angstrom": [[9.228, 5.328, 0.0], [-9.228, 5.328, 0.0], [0.0, 0.0, 44.011]], "sites_fractional": [["Si", 0.0004, 0.5028, 0.6257], ["Si", 0.1696, 0.8341, 0.6233], ["Si", 0.0017, 0.002, 0.6237], ["Si", 0.1661, 0.3321, 0.6227], ["Si", 0.3346, 0.6647, 0.6221], ["Si", 0.332, 0.1633, 0.6218], ["Si", 0.4979, 0.4941, 0.6224], ["Si", 0.6675, 0.8357, 0.6229], ["Si", 0.4989, 0.9971, 0.6232], ["Si", 0.6644, 0.3322, 0.623], ["Si", 0.833, 0.6693, 0.623], ["Si", 0.8341, 0.1674, 0.6236], ["C", 0.1663, 0.6664, 0.6094], ["C", 0.3338, 0.998, 0.6083], ["C", 0.1659, 0.1658, 0.6084], ["C", 0.3331, 0.4972, 0.6082], ["C", 0.5007, 0.833, 0.6082], ["C", 0.4993, 0.3304, 0.6077], ["C", 0.6649, 0.6659, 0.6091], ["C", 0.8355, 0.0018, 0.609], ["C", 0.6665, 0.1659, 0.6094], ["C", 0.8328, 0.5008, 0.6099], ["C", 0.0019, 0.8348, 0.6093], ["C", 0.9997, 0.3354, 0.6096], ["Si", 0.166, 0.6663, 0.566], ["Si", 0.3333, 0.9993, 0.5655], ["Si", 0.1662, 0.1664, 0.5655], ["Si", 0.3332, 0.4993, 0.5654], ["Si", 0.5001, 0.8334, 0.5655], ["Si", 0.5, 0.3329, 0.5652], ["Si", 0.6661, 0.6664, 0.5658], ["Si", 0.8339, 0.0006, 0.5658], ["Si", 0.6666, 0.1665, 0.5659], ["Si", 0.8334, 0.5001, 0.5662], ["Si", 0.0005, 0.8338, 0.5659], ["Si", 0.9998, 0.334, 0.5662], ["C", 0.1667, 0.5, 0.5513], ["C", 0.3333, 0.8333, 0.5513], ["C", 0.1667, 1.0, 0.5513], ["C", 0.3333, 0.3333, 0.5513], ["C", 0.5, 0.6667, 0.5513], ["C", 0.5, 0.1667, 0.5513], ["C", 0.6667, 0.5, 0.5513], ["C", 0.8333, 0.8333, 0.5513], ["C", 0.6667, 1.0, 0.5513], ["C", 0.8333, 0.3333, 0.5513], ["C", 0.0, 0.6667, 0.5513], ["C", 0.0, 0.1667, 0.5513], ["Si", 0.1667, 0.5, 0.5082], ["Si", 0.3333, 0.8333, 0.5082], ["Si", 0.1667, 1.0, 0.5082], ["Si", 0.3333, 0.3333, 0.5082], ["Si", 0.5, 0.6667, 0.5082], ["Si", 0.5, 0.1667, 0.5082], ["Si", 0.6667, 0.5, 0.5082], ["Si", 0.8333, 0.8333, 0.5082], ["Si", 0.6667, 1.0, 0.5082], ["Si", 0.8333, 0.3333, 0.5082], ["Si", 0.0, 0.6667, 0.5082], ["Si", 0.0, 0.1667, 0.5082], ["C", 0.1667, 0.6667, 0.4939], ["C", 0.3333, 0.0, 0.4939], ["C", 0.1667, 0.1667, 0.4939], ["C", 0.3333, 0.5, 0.4939], ["C", 0.5, 0.8333, 0.4939], ["C", 0.5, 0.3333, 0.4939], ["C", 0.6667, 0.6667, 0.4939], ["C", 0.8333, 0.0, 0.4939], ["C", 0.6667, 0.1667, 0.4939], ["C", 0.8333, 0.5, 0.4939], ["C", 0.0, 0.8333, 0.4939], ["C", 0.0, 0.3333, 0.4939], ["Si", 0.1667, 0.6667, 0.451], ["Si", 0.3333, 0.0, 0.451], ["Si", 0.1667, 0.1667, 0.451], ["Si", 0.3333, 0.5, 0.451], ["Si", 0.5, 0.8333, 0.451], ["Si", 0.5, 0.3333, 0.451], ["Si", 0.6667, 0.6667, 0.451], ["Si", 0.8333, 0.0, 0.451], ["Si", 0.6667, 0.1667, 0.451], ["Si", 0.8333, 0.5, 0.451], ["Si", 0.0, 0.8333, 0.451], ["Si", 0.0, 0.3333, 0.451], ["C", 1.0, 0.5, 0.4369], ["C", 0.1667, 0.8333, 0.4369], ["C", 0.0, 0.0, 0.4369], ["C", 0.1667, 0.3333, 0.4369], ["C", 0.3333, 0.6667, 0.4369], ["C", 0.3333, 0.1667, 0.4369], ["C", 0.5, 0.5, 0.4369], ["C", 0.6667, 0.8333, 0.4369], ["C", 0.5, 1.0, 0.4369], ["C", 0.6667, 0.3333, 0.4369], ["C", 0.8333, 0.6667, 0.4369], ["C", 0.8333, 0.1667, 0.4369], ["Si", 1.0, 0.5, 0.3938], ["Si", 0.1667, 0.8333, 0.3938], ["Si", 0.0, 0.0, 0.3938], ["Si", 0.1667, 0.3333, 0.3938], ["Si", 0.3333, 0.6667, 0.3938], ["Si", 0.3333, 0.1667, 0.3938], ["Si", 0.5, 0.5, 0.3938], ["Si", 0.6667, 0.8333, 0.3938], ["Si", 0.5, 1.0, 0.3938], ["Si", 0.6667, 0.3333, 0.3938], ["Si", 0.8333, 0.6667, 0.3938], ["Si", 0.8333, 0.1667, 0.3938], ["C", 0.1667, 0.6667, 0.3795], ["C", 0.3333, 0.0, 0.3795], ["C", 0.1667, 0.1667, 0.3795], ["C", 0.3333, 0.5, 0.3795], ["C", 0.5, 0.8333, 0.3795], ["C", 0.5, 0.3333, 0.3795], ["C", 0.6667, 0.6667, 0.3795], ["C", 0.8333, 0.0, 0.3795], ["C", 0.6667, 0.1667, 0.3795], ["C", 0.8333, 0.5, 0.3795], ["C", 0.0, 0.8333, 0.3795], ["C", 0.0, 0.3333, 0.3795], ["H", 0.1667, 0.6667, 0.3552], ["H", 0.3333, 0.0, 0.3552], ["H", 0.1667, 0.1667, 0.3552], ["H", 0.3333, 0.5, 0.3552], ["H", 0.5, 0.8333, 0.3552], ["H", 0.5, 0.3333, 0.3552], ["H", 0.6667, 0.6667, 0.3552], ["H", 0.8333, 0.0, 0.3552], ["H", 0.6667, 0.1667, 0.3552], ["H", 0.8333, 0.5, 0.3552], ["H", 0.0, 0.8333, 0.3552], ["H", 0.0, 0.3333, 0.3552], ["Si", 0.0041, 0.5044, 0.9987], ["Si", 0.1707, 0.8385, 0.9987], ["Si", 0.0039, 0.0026, 0.0006], ["Si", 0.171, 0.3392, 0.0005], ["Si", 0.3372, 0.6701, 0.9996], ["Si", 0.3366, 0.171, 0.0004], ["Si", 0.5022, 0.5041, 0.9991], ["Si", 0.674, 0.8414, 0.9987], ["Si", 0.5022, 0.0051, 0.9992], ["Si", 0.6718, 0.3423, 0.9978], ["Si", 0.8392, 0.6734, 0.9998], ["Si", 0.8381, 0.1709, 0.9992], ["C", 0.17, 0.6711, 0.0131], ["C", 0.336, 0.0035, 0.0138], ["C", 0.1702, 0.1708, 0.0142], ["C", 0.3376, 0.5048, 0.0145], ["C", 0.5045, 0.8385, 0.0131], ["C", 0.5038, 0.3379, 0.0135], ["C", 0.6696, 0.6714, 0.0131], ["C", 0.8374, 0.0049, 0.0143], ["C", 0.67, 0.1721, 0.0124], ["C", 0.8378, 0.505, 0.0136], ["C", 0.0054, 0.837, 0.0143], ["C", 0.0027, 0.3374, 0.0138], ["Si", 0.1668, 0.6673, 0.0566], ["Si", 0.3336, 0.0003, 0.057], ["Si", 0.1672, 0.1674, 0.0572], ["Si", 0.3343, 0.5009, 0.0572], ["Si", 0.5009, 0.8343, 0.0567], ["Si", 0.5009, 0.3343, 0.0568], ["Si", 0.6669, 0.6674, 0.0566], ["Si", 0.8337, 0.0008, 0.0571], ["Si", 0.6673, 0.1678, 0.0564], ["Si", 0.8341, 0.5006, 0.0567], ["Si", 0.0011, 0.8336, 0.0572], ["Si", 0.0002, 0.334, 0.0569], ["C", 0.1667, 0.5, 0.0714], ["C", 0.3333, 0.8333, 0.0714], ["C", 0.1667, 1.0, 0.0714], ["C", 0.3333, 0.3333, 0.0714], ["C", 0.5, 0.6667, 0.0714], ["C", 0.5, 0.1667, 0.0714], ["C", 0.6667, 0.5, 0.0714], ["C", 0.8333, 0.8333, 0.0714], ["C", 0.6667, 1.0, 0.0714], ["C", 0.8333, 0.3333, 0.0714], ["C", 0.0, 0.6667, 0.0714], ["C", 0.0, 0.1667, 0.0714], ["Si", 0.1667, 0.5, 0.1144], ["Si", 0.3333, 0.8333, 0.1144], ["Si", 0.1667, 1.0, 0.1144], ["Si", 0.3333, 0.3333, 0.1144], ["Si", 0.5, 0.6667, 0.1144], ["Si", 0.5, 0.1667, 0.1144], ["Si", 0.6667, 0.5, 0.1144], ["Si", 0.8333, 0.8333, 0.1144], ["Si", 0.6667, 1.0, 0.1144], ["Si", 0.8333, 0.3333, 0.1144], ["Si", 0.0, 0.6667, 0.1144], ["Si", 0.0, 0.1667, 0.1144], ["C", 0.1667, 0.6667, 0.1287], ["C", 0.3333, 0.0, 0.1287], ["C", 0.1667, 0.1667, 0.1287], ["C", 0.3333, 0.5, 0.1287], ["C", 0.5, 0.8333, 0.1287], ["C", 0.5, 0.3333, 0.1287], ["C", 0.6667, 0.6667, 0.1287], ["C", 0.8333, 0.0, 0.1287], ["C", 0.6667, 0.1667, 0.1287], ["C", 0.8333, 0.5, 0.1287], ["C", 0.0, 0.8333, 0.1287], ["C", 0.0, 0.3333, 0.1287], ["Si", 0.1667, 0.6667, 0.1716], ["Si", 0.3333, 0.0, 0.1716], ["Si", 0.1667, 0.1667, 0.1716], ["Si", 0.3333, 0.5, 0.1716], ["Si", 0.5, 0.8333, 0.1716], ["Si", 0.5, 0.3333, 0.1716], ["Si", 0.6667, 0.6667, 0.1716], ["Si", 0.8333, 0.0, 0.1716], ["Si", 0.6667, 0.1667, 0.1716], ["Si", 0.8333, 0.5, 0.1716], ["Si", 0.0, 0.8333, 0.1716], ["Si", 0.0, 0.3333, 0.1716], ["C", 1.0, 0.5, 0.1858], ["C", 0.1667, 0.8333, 0.1858], ["C", 0.0, 0.0, 0.1858], ["C", 0.1667, 0.3333, 0.1858], ["C", 0.3333, 0.6667, 0.1858], ["C", 0.3333, 0.1667, 0.1858], ["C", 0.5, 0.5, 0.1858], ["C", 0.6667, 0.8333, 0.1858], ["C", 0.5, 1.0, 0.1858], ["C", 0.6667, 0.3333, 0.1858], ["C", 0.8333, 0.6667, 0.1858], ["C", 0.8333, 0.1667, 0.1858], ["Si", 1.0, 0.5, 0.2288], ["Si", 0.1667, 0.8333, 0.2288], ["Si", 0.0, 0.0, 0.2288], ["Si", 0.1667, 0.3333, 0.2288], ["Si", 0.3333, 0.6667, 0.2288], ["Si", 0.3333, 0.1667, 0.2288], ["Si", 0.5, 0.5, 0.2288], ["Si", 0.6667, 0.8333, 0.2288], ["Si", 0.5, 1.0, 0.2288], ["Si", 0.6667, 0.3333, 0.2288], ["Si", 0.8333, 0.6667, 0.2288], ["Si", 0.8333, 0.1667, 0.2288], ["C", 0.1667, 0.6667, 0.2432], ["C", 0.3333, 0.0, 0.2432], ["C", 0.1667, 0.1667, 0.2432], ["C", 0.3333, 0.5, 0.2432], ["C", 0.5, 0.8333, 0.2432], ["C", 0.5, 0.3333, 0.2432], ["C", 0.6667, 0.6667, 0.2432], ["C", 0.8333, 0.0, 0.2432], ["C", 0.6667, 0.1667, 0.2432], ["C", 0.8333, 0.5, 0.2432], ["C", 0.0, 0.8333, 0.2432], ["C", 0.0, 0.3333, 0.2432], ["H", 0.1667, 0.6667, 0.2675], ["H", 0.3333, 0.0, 0.2675], ["H", 0.1667, 0.1667, 0.2675], ["H", 0.3333, 0.5, 0.2675], ["H", 0.5, 0.8333, 0.2675], ["H", 0.5, 0.3333, 0.2675], ["H", 0.6667, 0.6667, 0.2675], ["H", 0.8333, 0.0, 0.2675], ["H", 0.6667, 0.1667, 0.2675], ["H", 0.8333, 0.5, 0.2675], ["H", 0.0, 0.8333, 0.2675], ["H", 0.0, 0.3333, 0.2675], ["O", 0.7305, 0.0204, 0.8396], ["Zr", 0.06, 0.1735, 0.6978], ["Zr", 0.6831, 0.1222, 0.8752], ["Zr", 0.7642, 0.8414, 0.864], ["Zr", 0.9338, 0.2717, 0.754], ["O", 0.4929, 0.9844, 0.6604], ["O", 0.0945, 0.2157, 0.7516], ["O", 0.9274, 0.9095, 0.8993], ["O", 0.9254, 0.5067, 0.8366], ["O", 0.0369, 0.9835, 0.7191], ["O", 0.1663, 0.328, 0.6601], ["Zr", 0.7524, 0.5969, 0.7511], ["O", 0.6823, 0.3604, 0.9607], ["O", 0.4971, 0.0973, 0.8952], ["Zr", 0.473, 0.2734, 0.8708], ["Zn", 0.9808, 0.809, 0.816], ["Zn", 0.0495, 0.4728, 0.8102], ["O", 0.7116, 0.9, 0.7732], ["O", 0.6392, 0.2725, 0.8473], ["Zr", 0.0938, 0.178, 0.8138], ["O", 0.2931, 0.1227, 0.8462], ["O", 0.6853, 0.8607, 0.9611], ["O", 0.4939, 0.6219, 0.705], ["O", 0.7319, 0.9879, 0.8985], ["O", 0.9059, 0.6369, 0.7159], ["Zn", 0.6968, 0.9949, 0.6882], ["O", 0.8117, 0.3396, 0.7257], ["O", 0.3429, 0.673, 0.9624], ["O", 0.9148, 0.7712, 0.7731], ["O", 0.58, 0.4043, 0.7284], ["O", 0.287, 0.3559, 0.8023], ["Zr", 0.3367, 0.0509, 0.8059], ["O", 0.2659, 0.6706, 0.7126], ["Zr", 0.527, 0.7202, 0.7463], ["O", 0.4438, 0.2423, 0.7779], ["O", 0.2905, 0.2951, 0.7079], ["O", 0.8437, 0.6844, 0.9628], ["O", 0.4129, 0.802, 0.9045], ["O", 0.1736, 0.8406, 0.6616], ["O", 0.981, 0.9754, 0.8398], ["Zn", 0.9368, 0.4982, 0.8808], ["O", 0.1293, 0.2492, 0.8567], ["Zr", 0.4775, 0.2956, 0.6887], ["Zn", 0.1759, 0.4367, 0.8712], ["Zn", 0.8352, 0.3417, 0.9405], ["O", 0.4658, 0.1213, 0.7141], ["O", 0.0778, 0.1836, 0.9144], ["O", 0.8446, 0.1726, 0.9613], ["Zr", 0.3173, 0.3225, 0.7571], ["O", 0.5383, 0.8954, 0.719], ["O", 0.9991, 0.9966, 0.9639], ["Zr", 0.0116, 0.8271, 0.6895], ["Zr", 0.3441, 0.0238, 0.932], ["O", 0.334, 0.6559, 0.6586], ["O", 0.3386, 0.5127, 0.7493], ["Zn", 0.5141, 0.8406, 0.9418], ["O", 0.7362, 0.4387, 0.7813], ["O", 0.5822, 0.5919, 0.7786], ["O", 0.4468, 0.7507, 0.7897], ["O", 0.8264, 0.2925, 0.8975], ["Zn", 0.4682, 0.6676, 0.8895], ["Zr", 0.7304, 0.4792, 0.8253], ["Zn", 0.1106, 0.898, 0.7575], ["Zr", 0.0529, 0.5676, 0.7224], ["O", 0.1857, 0.3514, 0.9637], ["O", 0.3313, 0.4731, 0.9012], ["O", 0.469, 0.0211, 0.7768], ["O", 0.8613, 0.0974, 0.7188], ["O", 0.8678, 0.59, 0.9085], ["O", 0.9928, 0.505, 0.663], ["O", 0.4268, 0.9414, 0.8356], ["Zr", 0.8875, 0.037, 0.9328], ["O", 0.8361, 0.6898, 0.6605], ["O", 0.8013, 0.6902, 0.8387], ["O", 0.3334, 0.1582, 0.6586], ["O", 0.4997, 0.4967, 0.9612], ["O", 0.6606, 0.6965, 0.9006], ["O", 0.6553, 0.328, 0.6608], ["Zr", 0.6904, 0.5669, 0.9293], ["O", 0.1668, 0.0637, 0.7857], ["O", 0.5246, 0.442, 0.8405], ["O", 0.0394, 0.5023, 0.7646], ["O", 0.0096, 0.006, 0.6618], ["Zn", 0.8647, 0.9394, 0.7455], ["O", 0.1861, 0.8977, 0.8995], ["Zr", 0.3712, 0.8953, 0.6987], ["O", 0.551, 0.7206, 0.8473], ["Zn", 0.1864, 0.5702, 0.9346], ["O", 0.7313, 0.7506, 0.7258], ["O", 0.1791, 0.8518, 0.9605], ["O", 0.1265, 0.5555, 0.8941], ["Zn", 0.8277, 0.3328, 0.6817], ["O", 0.0081, 0.5031, 0.9611], ["Zn", 0.0203, 0.7567, 0.9292], ["Zr", 0.2942, 0.5081, 0.6924], ["O", 0.8338, 0.1679, 0.6614], ["O", 0.4889, 0.0018, 0.9612], ["Zn", 0.6612, 0.6753, 0.6811], ["O", 0.537, 0.3908, 0.9086], ["O", 0.3364, 0.1698, 0.9624], ["O", 0.1717, 0.8336, 0.8033], ["O", 0.2445, 0.5589, 0.8301], ["Zn", 0.3356, 0.8769, 0.8754], ["Zr", 0.6137, 0.973, 0.7997], ["Zr", 0.3167, 0.3372, 0.9327], ["O", 0.3045, 0.1706, 0.9052], ["Zn", 0.2877, 0.7477, 0.8149], ["O", 0.1718, 0.8357, 0.7216], ["Zr", 0.5985, 0.2283, 0.7531], ["Zr", 0.1131, 0.0668, 0.8807], ["O", 0.0737, 0.3833, 0.7108], ["Zr", 0.4445, 0.5668, 0.8151], ["O", 0.6754, 0.8432, 0.6599], ["O", 0.4965, 0.4773, 0.6599], ["O", 0.981, 0.2683, 0.8009], ["O", 0.7329, 0.1668, 0.7742]]}, "structure_after_r2scan": {"lattice_angstrom": [[9.228, 5.328, 0.0], [-9.228, 5.328, 0.0], [0.0, 0.0, 44.011]], "sites_fractional": [["Si", 0.9984, 0.4991, 0.6257], ["Si", 0.1672, 0.8313, 0.623], ["Si", 0.999, 0.9984, 0.6233], ["Si", 0.163, 0.328, 0.6221], ["Si", 0.3332, 0.665, 0.6225], ["Si", 0.3289, 0.1608, 0.6218], ["Si", 0.4947, 0.4922, 0.6226], ["Si", 0.6645, 0.8315, 0.6232], ["Si", 0.4974, 0.9951, 0.6234], ["Si", 0.6613, 0.3297, 0.6231], ["Si", 0.8301, 0.6662, 0.6234], ["Si", 0.8318, 0.1639, 0.6235], ["C", 0.1646, 0.6639, 0.6095], ["C", 0.3321, 0.9962, 0.6084], ["C", 0.1636, 0.1629, 0.608], ["C", 0.3305, 0.4964, 0.6087], ["C", 0.4991, 0.8312, 0.6083], ["C", 0.4967, 0.3288, 0.608], ["C", 0.6625, 0.6628, 0.6092], ["C", 0.8323, 0.998, 0.6091], ["C", 0.6646, 0.164, 0.6095], ["C", 0.831, 0.4983, 0.6102], ["C", 0.9993, 0.8315, 0.6093], ["C", 0.9975, 0.3323, 0.6095], ["Si", 0.1658, 0.6658, 0.5661], ["Si", 0.3332, 0.999, 0.5656], ["Si", 0.1658, 0.1658, 0.5654], ["Si", 0.3329, 0.4994, 0.5656], ["Si", 0.4999, 0.8331, 0.5656], ["Si", 0.4996, 0.3326, 0.5654], ["Si", 0.6657, 0.6658, 0.5659], ["Si", 0.8333, 0.9999, 0.5659], ["Si", 0.6662, 0.166, 0.566], ["Si", 0.8331, 0.4997, 0.5663], ["Si", 0.0, 0.8331, 0.5659], ["Si", 0.9993, 0.3334, 0.5661], ["C", 0.1667, 0.5, 0.5513], ["C", 0.3333, 0.8333, 0.5513], ["C", 0.1667, 1.0, 0.5513], ["C", 0.3333, 0.3333, 0.5513], ["C", 0.5, 0.6667, 0.5513], ["C", 0.5, 0.1667, 0.5513], ["C", 0.6667, 0.5, 0.5513], ["C", 0.8333, 0.8333, 0.5513], ["C", 0.6667, 1.0, 0.5513], ["C", 0.8333, 0.3333, 0.5513], ["C", 0.0, 0.6667, 0.5513], ["C", 0.0, 0.1667, 0.5513], ["Si", 0.1667, 0.5, 0.5082], ["Si", 0.3333, 0.8333, 0.5082], ["Si", 0.1667, 1.0, 0.5082], ["Si", 0.3333, 0.3333, 0.5082], ["Si", 0.5, 0.6667, 0.5082], ["Si", 0.5, 0.1667, 0.5082], ["Si", 0.6667, 0.5, 0.5082], ["Si", 0.8333, 0.8333, 0.5082], ["Si", 0.6667, 1.0, 0.5082], ["Si", 0.8333, 0.3333, 0.5082], ["Si", 0.0, 0.6667, 0.5082], ["Si", 0.0, 0.1667, 0.5082], ["C", 0.1667, 0.6667, 0.4939], ["C", 0.3333, 0.0, 0.4939], ["C", 0.1667, 0.1667, 0.4939], ["C", 0.3333, 0.5, 0.4939], ["C", 0.5, 0.8333, 0.4939], ["C", 0.5, 0.3333, 0.4939], ["C", 0.6667, 0.6667, 0.4939], ["C", 0.8333, 0.0, 0.4939], ["C", 0.6667, 0.1667, 0.4939], ["C", 0.8333, 0.5, 0.4939], ["C", 0.0, 0.8333, 0.4939], ["C", 0.0, 0.3333, 0.4939], ["Si", 0.1667, 0.6667, 0.451], ["Si", 0.3333, 0.0, 0.451], ["Si", 0.1667, 0.1667, 0.451], ["Si", 0.3333, 0.5, 0.451], ["Si", 0.5, 0.8333, 0.451], ["Si", 0.5, 0.3333, 0.451], ["Si", 0.6667, 0.6667, 0.451], ["Si", 0.8333, 0.0, 0.451], ["Si", 0.6667, 0.1667, 0.451], ["Si", 0.8333, 0.5, 0.451], ["Si", 0.0, 0.8333, 0.451], ["Si", 0.0, 0.3333, 0.451], ["C", 1.0, 0.5, 0.4369], ["C", 0.1667, 0.8333, 0.4369], ["C", 0.0, 0.0, 0.4369], ["C", 0.1667, 0.3333, 0.4369], ["C", 0.3333, 0.6667, 0.4369], ["C", 0.3333, 0.1667, 0.4369], ["C", 0.5, 0.5, 0.4369], ["C", 0.6667, 0.8333, 0.4369], ["C", 0.5, 1.0, 0.4369], ["C", 0.6667, 0.3333, 0.4369], ["C", 0.8333, 0.6667, 0.4369], ["C", 0.8333, 0.1667, 0.4369], ["Si", 1.0, 0.5, 0.3938], ["Si", 0.1667, 0.8333, 0.3938], ["Si", 0.0, 0.0, 0.3938], ["Si", 0.1667, 0.3333, 0.3938], ["Si", 0.3333, 0.6667, 0.3938], ["Si", 0.3333, 0.1667, 0.3938], ["Si", 0.5, 0.5, 0.3938], ["Si", 0.6667, 0.8333, 0.3938], ["Si", 0.5, 1.0, 0.3938], ["Si", 0.6667, 0.3333, 0.3938], ["Si", 0.8333, 0.6667, 0.3938], ["Si", 0.8333, 0.1667, 0.3938], ["C", 0.1667, 0.6667, 0.3795], ["C", 0.3333, 0.0, 0.3795], ["C", 0.1667, 0.1667, 0.3795], ["C", 0.3333, 0.5, 0.3795], ["C", 0.5, 0.8333, 0.3795], ["C", 0.5, 0.3333, 0.3795], ["C", 0.6667, 0.6667, 0.3795], ["C", 0.8333, 0.0, 0.3795], ["C", 0.6667, 0.1667, 0.3795], ["C", 0.8333, 0.5, 0.3795], ["C", 0.0, 0.8333, 0.3795], ["C", 0.0, 0.3333, 0.3795], ["H", 0.1667, 0.6667, 0.3552], ["H", 0.3333, 0.0, 0.3552], ["H", 0.1667, 0.1667, 0.3552], ["H", 0.3333, 0.5, 0.3552], ["H", 0.5, 0.8333, 0.3552], ["H", 0.5, 0.3333, 0.3552], ["H", 0.6667, 0.6667, 0.3552], ["H", 0.8333, 0.0, 0.3552], ["H", 0.6667, 0.1667, 0.3552], ["H", 0.8333, 0.5, 0.3552], ["H", 0.0, 0.8333, 0.3552], ["H", 0.0, 0.3333, 0.3552], ["Si", 0.0035, 0.5044, 0.9985], ["Si", 0.168, 0.8355, 0.9996], ["Si", 0.0008, 0.0007, 0.0002], ["Si", 0.1692, 0.3368, 0.0005], ["Si", 0.3364, 0.6687, 0.9996], ["Si", 0.3346, 0.1683, 0.001], ["Si", 0.5003, 0.5017, 0.9997], ["Si", 0.6703, 0.8385, 0.9991], ["Si", 0.4992, 0.0019, 0.9988], ["Si", 0.671, 0.3403, 0.9978], ["Si", 0.8357, 0.6704, 0.9998], ["Si", 0.8363, 0.1697, 0.9991], ["C", 0.1692, 0.6694, 0.0134], ["C", 0.3342, 0.0015, 0.0141], ["C", 0.1678, 0.1683, 0.0142], ["C", 0.3357, 0.5027, 0.0145], ["C", 0.5026, 0.837, 0.0134], ["C", 0.5024, 0.3358, 0.0136], ["C", 0.6675, 0.6693, 0.0133], ["C", 0.8353, 0.0034, 0.0142], ["C", 0.6677, 0.1696, 0.0122], ["C", 0.8367, 0.5038, 0.0136], ["C", 0.0023, 0.835, 0.0141], ["C", 0.0015, 0.3365, 0.0135], ["Si", 0.1667, 0.6669, 0.0567], ["Si", 0.3334, 0.9999, 0.0571], ["Si", 0.1666, 0.1668, 0.0572], ["Si", 0.3339, 0.5005, 0.0572], ["Si", 0.5006, 0.8341, 0.0567], ["Si", 0.5008, 0.3339, 0.0568], ["Si", 0.6665, 0.667, 0.0567], ["Si", 0.8335, 0.0007, 0.057], ["Si", 0.6667, 0.1672, 0.0563], ["Si", 0.834, 0.5004, 0.0567], ["Si", 0.0004, 0.8333, 0.0571], ["Si", 1.0, 0.3339, 0.0568], ["C", 0.1667, 0.5, 0.0714], ["C", 0.3333, 0.8333, 0.0714], ["C", 0.1667, 1.0, 0.0714], ["C", 0.3333, 0.3333, 0.0714], ["C", 0.5, 0.6667, 0.0714], ["C", 0.5, 0.1667, 0.0714], ["C", 0.6667, 0.5, 0.0714], ["C", 0.8333, 0.8333, 0.0714], ["C", 0.6667, 1.0, 0.0714], ["C", 0.8333, 0.3333, 0.0714], ["C", 0.0, 0.6667, 0.0714], ["C", 0.0, 0.1667, 0.0714], ["Si", 0.1667, 0.5, 0.1144], ["Si", 0.3333, 0.8333, 0.1144], ["Si", 0.1667, 1.0, 0.1144], ["Si", 0.3333, 0.3333, 0.1144], ["Si", 0.5, 0.6667, 0.1144], ["Si", 0.5, 0.1667, 0.1144], ["Si", 0.6667, 0.5, 0.1144], ["Si", 0.8333, 0.8333, 0.1144], ["Si", 0.6667, 1.0, 0.1144], ["Si", 0.8333, 0.3333, 0.1144], ["Si", 0.0, 0.6667, 0.1144], ["Si", 0.0, 0.1667, 0.1144], ["C", 0.1667, 0.6667, 0.1287], ["C", 0.3333, 0.0, 0.1287], ["C", 0.1667, 0.1667, 0.1287], ["C", 0.3333, 0.5, 0.1287], ["C", 0.5, 0.8333, 0.1287], ["C", 0.5, 0.3333, 0.1287], ["C", 0.6667, 0.6667, 0.1287], ["C", 0.8333, 0.0, 0.1287], ["C", 0.6667, 0.1667, 0.1287], ["C", 0.8333, 0.5, 0.1287], ["C", 0.0, 0.8333, 0.1287], ["C", 0.0, 0.3333, 0.1287], ["Si", 0.1667, 0.6667, 0.1716], ["Si", 0.3333, 0.0, 0.1716], ["Si", 0.1667, 0.1667, 0.1716], ["Si", 0.3333, 0.5, 0.1716], ["Si", 0.5, 0.8333, 0.1716], ["Si", 0.5, 0.3333, 0.1716], ["Si", 0.6667, 0.6667, 0.1716], ["Si", 0.8333, 0.0, 0.1716], ["Si", 0.6667, 0.1667, 0.1716], ["Si", 0.8333, 0.5, 0.1716], ["Si", 0.0, 0.8333, 0.1716], ["Si", 0.0, 0.3333, 0.1716], ["C", 1.0, 0.5, 0.1858], ["C", 0.1667, 0.8333, 0.1858], ["C", 0.0, 0.0, 0.1858], ["C", 0.1667, 0.3333, 0.1858], ["C", 0.3333, 0.6667, 0.1858], ["C", 0.3333, 0.1667, 0.1858], ["C", 0.5, 0.5, 0.1858], ["C", 0.6667, 0.8333, 0.1858], ["C", 0.5, 1.0, 0.1858], ["C", 0.6667, 0.3333, 0.1858], ["C", 0.8333, 0.6667, 0.1858], ["C", 0.8333, 0.1667, 0.1858], ["Si", 1.0, 0.5, 0.2288], ["Si", 0.1667, 0.8333, 0.2288], ["Si", 0.0, 0.0, 0.2288], ["Si", 0.1667, 0.3333, 0.2288], ["Si", 0.3333, 0.6667, 0.2288], ["Si", 0.3333, 0.1667, 0.2288], ["Si", 0.5, 0.5, 0.2288], ["Si", 0.6667, 0.8333, 0.2288], ["Si", 0.5, 1.0, 0.2288], ["Si", 0.6667, 0.3333, 0.2288], ["Si", 0.8333, 0.6667, 0.2288], ["Si", 0.8333, 0.1667, 0.2288], ["C", 0.1667, 0.6667, 0.2432], ["C", 0.3333, 0.0, 0.2432], ["C", 0.1667, 0.1667, 0.2432], ["C", 0.3333, 0.5, 0.2432], ["C", 0.5, 0.8333, 0.2432], ["C", 0.5, 0.3333, 0.2432], ["C", 0.6667, 0.6667, 0.2432], ["C", 0.8333, 0.0, 0.2432], ["C", 0.6667, 0.1667, 0.2432], ["C", 0.8333, 0.5, 0.2432], ["C", 0.0, 0.8333, 0.2432], ["C", 0.0, 0.3333, 0.2432], ["H", 0.1667, 0.6667, 0.2675], ["H", 0.3333, 0.0, 0.2675], ["H", 0.1667, 0.1667, 0.2675], ["H", 0.3333, 0.5, 0.2675], ["H", 0.5, 0.8333, 0.2675], ["H", 0.5, 0.3333, 0.2675], ["H", 0.6667, 0.6667, 0.2675], ["H", 0.8333, 0.0, 0.2675], ["H", 0.6667, 0.1667, 0.2675], ["H", 0.8333, 0.5, 0.2675], ["H", 0.0, 0.8333, 0.2675], ["H", 0.0, 0.3333, 0.2675], ["O", 0.7155, 0.9988, 0.8417], ["Zr", 0.0533, 0.1618, 0.6964], ["Zr", 0.6654, 0.1066, 0.876], ["Zr", 0.7408, 0.8108, 0.8616], ["Zr", 0.9233, 0.2602, 0.7538], ["O", 0.4929, 0.9821, 0.6607], ["O", 0.073, 0.1935, 0.7555], ["O", 0.8971, 0.901, 0.8979], ["O", 0.9018, 0.4895, 0.8357], ["O", 0.038, 0.9759, 0.7183], ["O", 0.1624, 0.3199, 0.6594], ["Zr", 0.7483, 0.5848, 0.7506], ["O", 0.6824, 0.3577, 0.9607], ["O", 0.4751, 0.0776, 0.8953], ["Zr", 0.4542, 0.2616, 0.8711], ["Zn", 0.9652, 0.7901, 0.8148], ["Zn", 0.0332, 0.4568, 0.811], ["O", 0.7175, 0.8976, 0.7739], ["O", 0.6172, 0.2559, 0.8473], ["Zr", 0.0657, 0.1535, 0.8132], ["O", 0.2761, 0.1036, 0.8479], ["O", 0.6792, 0.8539, 0.9615], ["O", 0.4766, 0.5848, 0.7103], ["O", 0.6862, 0.9744, 0.9049], ["O", 0.905, 0.6287, 0.7156], ["Zn", 0.6935, 0.9877, 0.6882], ["O", 0.8131, 0.3326, 0.7241], ["O", 0.3459, 0.6725, 0.9626], ["O", 0.9142, 0.7628, 0.7717], ["O", 0.5815, 0.3927, 0.7278], ["O", 0.2647, 0.3215, 0.8056], ["Zr", 0.3295, 0.0431, 0.8072], ["O", 0.2639, 0.6504, 0.7143], ["Zr", 0.5297, 0.7097, 0.7484], ["O", 0.4382, 0.2357, 0.7787], ["O", 0.281, 0.2836, 0.7101], ["O", 0.8357, 0.6778, 0.9624], ["O", 0.373, 0.7658, 0.9051], ["O", 0.1701, 0.8332, 0.6612], ["O", 0.9668, 0.951, 0.8385], ["Zn", 0.92, 0.4869, 0.8791], ["O", 0.0932, 0.2162, 0.8568], ["Zr", 0.4697, 0.2832, 0.6893], ["Zn", 0.0988, 0.3469, 0.8876], ["Zn", 0.8376, 0.3428, 0.9399], ["O", 0.458, 0.1096, 0.714], ["O", 0.0545, 0.1721, 0.9135], ["O", 0.8416, 0.1709, 0.9612], ["Zr", 0.2936, 0.2905, 0.7595], ["O", 0.5324, 0.8775, 0.7186], ["O", 0.9918, 0.9943, 0.9634], ["Zr", 0.0086, 0.8175, 0.6892], ["Zr", 0.3293, 0.0136, 0.9326], ["O", 0.3358, 0.6637, 0.6597], ["O", 0.3521, 0.5002, 0.7628], ["Zn", 0.5142, 0.8407, 0.9384], ["O", 0.7297, 0.4214, 0.7799], ["O", 0.6038, 0.5972, 0.7806], ["O", 0.45, 0.7549, 0.7881], ["O", 0.8162, 0.2775, 0.897], ["Zn", 0.4339, 0.6398, 0.8852], ["Zr", 0.7059, 0.459, 0.8234], ["Zn", 0.1134, 0.8807, 0.7577], ["Zr", 0.0473, 0.5534, 0.7217], ["O", 0.1828, 0.3433, 0.9636], ["O", 0.3133, 0.4473, 0.9008], ["O", 0.4623, 0.0144, 0.7783], ["O", 0.8578, 0.0869, 0.718], ["O", 0.8562, 0.5776, 0.9085], ["O", 0.9933, 0.4985, 0.6633], ["O", 0.413, 0.9295, 0.8361], ["Zr", 0.8657, 0.0221, 0.9334], ["O", 0.8308, 0.6843, 0.6609], ["O", 0.7863, 0.6699, 0.8388], ["O", 0.3259, 0.1554, 0.6586], ["O", 0.4973, 0.4923, 0.9616], ["O", 0.6361, 0.6788, 0.8996], ["O", 0.6485, 0.3239, 0.661], ["Zr", 0.6799, 0.5594, 0.9288], ["O", 0.1655, 0.0559, 0.7843], ["O", 0.5046, 0.4235, 0.8399], ["O", 0.0307, 0.4889, 0.7639], ["O", 0.0053, 0.9996, 0.6613], ["Zn", 0.8682, 0.9299, 0.7456], ["O", 0.1666, 0.8822, 0.9009], ["Zr", 0.3652, 0.8709, 0.6973], ["O", 0.5311, 0.6981, 0.8452], ["Zn", 0.1982, 0.5894, 0.9328], ["O", 0.7271, 0.7417, 0.7251], ["O", 0.1728, 0.8442, 0.9614], ["O", 0.0945, 0.5147, 0.8968], ["Zn", 0.8202, 0.3258, 0.6804], ["O", 0.0089, 0.5097, 0.9608], ["Zn", 0.0104, 0.729, 0.9327], ["Zr", 0.2905, 0.4978, 0.6901], ["O", 0.8326, 0.1627, 0.6613], ["O", 0.4798, 0.9938, 0.9607], ["Zn", 0.6478, 0.6643, 0.6824], ["O", 0.5282, 0.3757, 0.9098], ["O", 0.3329, 0.1648, 0.963], ["O", 0.1637, 0.8267, 0.8021], ["O", 0.2344, 0.5545, 0.824], ["Zn", 0.3214, 0.8654, 0.8755], ["Zr", 0.6112, 0.9655, 0.7995], ["Zr", 0.318, 0.3313, 0.9344], ["O", 0.2851, 0.158, 0.9061], ["Zn", 0.2827, 0.7428, 0.811], ["O", 0.1708, 0.8206, 0.7208], ["Zr", 0.5885, 0.2168, 0.7525], ["Zr", 0.0924, 0.0449, 0.8807], ["O", 0.0785, 0.3715, 0.7112], ["Zr", 0.4153, 0.5407, 0.8115], ["O", 0.6669, 0.8323, 0.6604], ["O", 0.4862, 0.476, 0.6604], ["O", 0.9568, 0.2515, 0.8018], ["O", 0.7216, 0.152, 0.7718]]}, "definitions": "The barrier for holes is the channel's valence edge less the insulator's, and that for electrons is the insulator's conduction edge less the channel's. By our own rule, the glass's valence edge passes over one filled level for every 20 anions, which in oxides usually puts it 0.2 to 0.7 eV under the highest, and with nitrogen can put it further. Its conduction edge passes over up to as many empty levels that are spread over fewer than ten atoms.", "run_times": ["r²SCAN and HSE06 on the channel's crystal (8 atoms): 8 s on 16 vCPUs (Intel Xeon).", "melt, quench and vibrations of the glass with PET-MAD, 6 runs (109 atoms): 2,096 to 2,521 s each on 4 vCPUs (AMD EPYC).", "r²SCAN relaxation of the glass in the DFT code, 6 runs (109 atoms): 171 to 1,187 s each on 16 vCPUs (AMD EPYC, Intel Xeon).", "levels of the glass in the DFT code, once with HSE06 and twice with dielectric-dependent PBE0, 6 runs (109 atoms): 314 to 492 s each on 16 vCPUs (AMD EPYC, Intel Xeon).", "melt and quench of the insulator on the channel with PET-MAD, 10 runs (284 atoms): 962 to 2,469 s each on 16 vCPUs (AMD EPYC).", "r²SCAN relaxation of the stack in the DFT code, 10 runs (380 atoms): 223 to 596 s each on 16 vCPUs (Intel Xeon)."]}